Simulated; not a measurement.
{"formula": "ScMgCuAg", "space_group": "F-43m", "property": "Bader charges", "method": {"name": "r²SCAN, with Bader's analysis of the density", "program": "our DFT code", "known_error": "In our tests on over 100 crystals, our DFT code's and VASP's mean charges of an element differed by 0.01 e in the median, and by about 0.3 e at most, in perchlorates, where our DFT code's match a calculation with all the electrons."}, "notes": ["A Bader charge is not an oxidation state: in a salt it's usually smaller, and in an alloy it also counts how the atoms share the space.", "Our own script averages the atoms' charges, and gives any maximum of the density on a bond between two like atoms of a non-metal or metalloid to those atoms.", "Electrons between the atoms, as in an electride, count as an atom's unless the density has a maximum there."], "values": {"mean_charges_e": {"Sc": 1.53, "Mg": 1.54, "Cu": -1.39, "Ag": -1.68}, "mean_basin_volumes_Å3": {"Sc": 11.7, "Mg": 6.2, "Cu": 23.9, "Ag": 28.3}}, "structure": {"cell": {"a": 6.543}, "sites": [["Sc", "4a", 0, 0, 0], ["Mg", "4b", 0.5, 0.5, 0.5], ["Cu", "4c", 0.25, 0.25, 0.25], ["Ag", "4d", 0.75, 0.75, 0.75]], "relaxed_in": "r²SCAN", "starting_structure": "a calculated one from the Open Quantum Materials Database"}, "ground_state": {"method": "r²SCAN", "program": "our DFT code", "energy_above_hull_meV_per_atom": 32, "magnetic_order": "none"}, "run_times": {"this_property": ["Our DFT code, r²SCAN single point with Bader charges (4 atoms, 15×15×15 k-mesh): 16 s on 4 vCPUs (AMD EPYC)."]}}